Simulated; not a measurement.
{"formula": "CsNa2VO4", "space_group": "I-42m", "property": "band gap", "method": {"name": "HSE06, without phonons or spin–orbit coupling, but for the values that name the coupling", "program": "dft"}, "notes": ["Coordinates of k are in the reciprocal axes of the conventional cell."], "values": {"band_gap_eV": 5.18, "gap_type": "indirect", "valence_top_at": "Γ", "conduction_bottom_at": "zone-boundary point k = (0, 0, 1)", "least_direct_gap_eV": 5.38, "least_direct_gap_at": "zone-boundary point k = (0, 0, 1)", "band_gap_with_spin_orbit_eV": 5.14}, "structure": {"cell": {"a": 5.878, "c": 7.737}, "sites": [["Cs", "2a", 0, 0, 0], ["Na", "4d", 0, 0.5, 0.25], ["V", "2b", 0, 0, 0.5], ["O", "8i", 0.1674, 0.1674, 0.3695]], "relaxed_in": "r²SCAN", "starting_structure": "a calculated one from the Alexandria database"}, "ground_state": {"method": "r²SCAN", "program": "dft", "energy_above_hull_meV_per_atom": 31, "band_gap_eV": 3.98, "magnetic_order": "none"}, "notes_on_the_results": {"notes": ["The gap with spin–orbit coupling is HSE06's, less the 0.04 eV that the coupling takes from the gap in r²SCAN on this structure."], "on_the_method": {"known_error": "In our tests on 35 oxides of early transition metals to which it gave over 4 eV, HSE06's gap was always wider than the measured one, mostly an edge of absorption, by 1.0 eV on average."}}, "run_times": {"this_property": ["HSE06 single point with band energies (8 atoms, 75 k-points, bands at 4 k-points): 10 s on 16 vCPUs (Intel Xeon).", "r²SCAN+SOC single point with band energies (8 atoms, 75 k-points, with a search for the band edges over many further k-points): 8 s on 16 vCPUs (AMD EPYC).", "Together these used 4.8 vCPU-minutes.", "Of these, the runs added for a study of the band edges with spin–orbit coupling (methods run: r²SCAN+SOC) used 2.1 vCPU-minutes.", "A calculation may also rest on runs that weren't added for it."]}}